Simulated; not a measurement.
{"formula": "Sc2Mn3Ir", "space_group": "P6_3/mmc", "property": "magnetic ordering temperature, exchange couplings and magnons", "method": {"name": "r²SCAN linear response, with a classical Monte Carlo", "program": "The DFT code and UppASD 6.0.2"}, "notes": ["The spins are turned slightly, with all the electrons free to relax, and the energy is mapped on E = −Σ J e·e over pairs of unit vectors, so a positive J favours parallel spins.", "The model leaves out anisotropy, which can hold a collinear order against a small gain.", "The Curie–Weiss temperature is much rougher than an ordering temperature, and can have the wrong sign where couplings compete.", "A coupling's neighbours are the number of such pairs that an atom of its first site has, on average.", "The values leave out spin–orbit coupling.", "The remaining notes are on the crystal's structure and ground state.", "A non-collinear magnetic order, of which none was calculated, may be lower.", "r²SCAN can give a metal moments that are too large, or that the real one lacks, and can choose the wrong order.", "r²SCAN's large moments on Mn made several metals' volumes over 5% too large in our tests."], "caution": "Some of these results are doubtful; see the notes after them.", "structure": {"cell": {"a": 5.128, "c": 8.625}, "sites": [["Sc", "4f", "1/3", "2/3", 0.0615], ["Mn", "6h", 0.8317, 0.6634, 0.25], ["Ir", "2a", 0, 0, 0]], "relaxed_in": "r²SCAN", "starting_structure": "a calculated one from the Alexandria database"}, "values": {"curie_temperature_K": null, "mean_field_temperature_K": null, "curie_weiss_temperature_K": -917, "model_keeps_the_order": false, "magnon_bandwidth_meV": null, "mean_spins_with_what_they_induce_μB": {"Mn": 2.66}, "chief_couplings": [{"pair": "Mn–Mn", "distance_Å": 2.54, "neighbours": 1.33, "spins": "opposed", "J_meV": -126.6}, {"pair": "Mn–Mn", "distance_Å": 2.54, "neighbours": 0.667, "spins": "parallel", "J_meV": -30.6}, {"pair": "Mn–Mn", "distance_Å": 2.59, "neighbours": 1.33, "spins": "opposed", "J_meV": -42.3}, {"pair": "Mn–Mn", "distance_Å": 2.59, "neighbours": 0.667, "spins": "parallel", "J_meV": 15.1}, {"pair": "Mn–Mn", "distance_Å": 4.44, "neighbours": 4, "spins": "67% opposed", "J_meV": 13.8}, {"pair": "Mn–Mn", "distance_Å": 4.56, "neighbours": 1.33, "spins": "parallel", "J_meV": 7.5}, {"pair": "Mn–Mn", "distance_Å": 4.56, "neighbours": 2.67, "spins": "opposed", "J_meV": -5.8}, {"pair": "Mn–Mn", "distance_Å": 5.13, "neighbours": 0.667, "spins": "parallel", "J_meV": 18.7}, {"pair": "Mn–Mn", "distance_Å": 5.13, "neighbours": 1.33, "spins": "parallel", "J_meV": -5.8}, {"pair": "Mn–Mn", "distance_Å": 5.13, "neighbours": 4, "spins": "parallel", "J_meV": 2.8}, {"pair": "Mn–Mn", "distance_Å": 5.22, "neighbours": 1.33, "spins": "parallel", "J_meV": -11.3}, {"pair": "Mn–Mn", "distance_Å": 5.22, "neighbours": 2.67, "spins": "parallel", "J_meV": -1.1}, {"pair": "Mn–Mn", "distance_Å": 5.25, "neighbours": 0.667, "spins": "parallel", "J_meV": -42.2}, {"pair": "Mn–Mn", "distance_Å": 5.25, "neighbours": 1.33, "spins": "parallel", "J_meV": -12.7}]}, "ground_state": {"method": "r²SCAN", "program": "dft", "energy_above_hull_meV_per_atom": 20, "magnetic_order": "ferrimagnetic", "kind_of_order_is_decided_in_this_method": false}, "notes_on_the_results": {"notes": ["In this calculation it is a metal. The moment on Sc (0.28 μB) counts as induced, and not as a spin. Induced moments are by Hirshfeld's partitioning.", "All of one atom's couplings add up to: Mn +192 meV. In such a sum each counts as positive where it favours this order. The model fades them out between 12 and 24 Å, and each sum is of the faded ones, though the chief couplings are given whole. Pairs that the crystal's symmetry relates have different couplings in this order, which no Heisenberg model on a rigid lattice would give. One cause may be that the order strains the cell, so that the pairs' lengths differ from those listed by up to 0.12 Å. The couplings are therefore averaged, and then add up to: Mn +27.3 meV. In the model, parallel spins lie 132 meV per spin above this order, with the structure held.", "Cooled in UppASD, the model ends in a spiral or canted state, 79 meV per spin below this order. That gain is 85.3% of the cooled state's energy. In that state the Mn–Mn pairs at 2.54 Å that are parallel in this order have a mean cosine of −0.50, and the Mn–Mn pairs at 5.25 Å that are parallel in this order have a mean cosine of −0.65. That is for the averaged couplings. With those that were calculated, a small turn lowers this order's energy.", "In a classical Monte Carlo (UppASD) the cooled state orders at 258 K, against 724 K in mean field. Since that state isn't the collinear order that was calculated, neither of its temperatures is given as a value. Couplings from small turns may not hold so far from the calculated order, so they suggest only that turning some spins would lower it. In a ferrimagnet the Curie–Weiss temperature describes only the susceptibility far above the transition, and says little about the transition itself.", "The response is on a k-mesh of 500 points, with a smearing of 0.1 eV.", "A metal's distant couplings converge slowly. In our test on 142 metals of up to 16 atoms, by the force theorem, a k-mesh 1.5 times as fine, with the couplings faded out by 36 Å, changed the mean-field temperature by a median 1%. It changed those stiffnesses and magnon speeds that we would give as values by a median 3%, and one in ten by over 14%, and it reversed the order's stability against small turns in 9 of the metals.", "The remaining notes are on the crystal's structure and ground state.", "The crystal lies 20 meV per atom above another structure of this formula, one from Alexandria in space group C2/m.", "The magnetic order is undecided, since the lowest states are too close to rank with confidence.", "In its magnetic order, a distortion strains the crystal by up to 2.5% and shifts atoms by up to 0.04 Å, which is averaged out in the structure that is given."]}, "run_times": {"this_property": ["r²SCAN single point (12 atoms, 96 k-points, spin-polarised, light settings): 20 s on 4 vCPUs (Intel Xeon).", "r²SCAN single point with exchange couplings (12 atoms, 500 k-points, spin-polarised): 12 min on 16 vCPUs (Intel Xeon).", "UppASD, classical Heisenberg Monte Carlo temperature scan with the model's ground state (6 spins and 5,264 couplings per cell, supercells of some thousands of spins): 14 min on 4 vCPUs (AMD EPYC).", "Together these used 4.0 vCPU-hours."]}}